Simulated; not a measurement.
{"formula": "Ba3MgSb2O9", "space_group": "P6_3/mmc", "property": "point defect", "of": {"defect": "Mg vacancy"}, "method": {"name": "HSE06 supercell at one k-point, with the atoms held where r²SCAN left them after a search in PBEsol, and corrected for its size", "program": "VASP 6.6.1, with our DFT code for the band gap and the permittivities, and pydefect 0.10.1 for the correction", "known_error": "This sort of defect wasn't checked systematically, but donors' levels deeper than 0.1 eV were 0.3 eV from measured ones on average, and anion vacancies' 0.5 eV; it binds localised holes less deeply than our study in r²SCAN, by up to 2 eV in the widest gaps."}, "notes": ["Charges from +4 to −2 were calculated, in a supercell of 90 atoms whose images lie 10.1 Å apart. There, at one mean-value k-point, away from Γ, VASP relaxed 30 defect structures with PBEsol, and then, with r²SCAN, the best at each charge that the defect held. A relaxation stops, often at its first step in the second functional, once it is predicted to gain under 4 meV more in the first or 8 meV in the second, and that gain is counted. One that runs out of steps may have up to 50 meV left. The size correction (after Kumagai and Oba) uses a static permittivity of 16 to 20 by axis.", "VASP then ran HSE06 on seven of the defect's structures and on the perfect cell, with the atoms held. Those are the states that were stable in r²SCAN or might become so, and the hybrid hasn't tested any other charge. The valence-band top is the perfect cell's highest level, moved by r²SCAN's step from its k-point to the true top, and the gap of 4.8 eV is HSE06's by our DFT code. These values leave out spin–orbit coupling, which hardly changes the ground state's gap.", "Each charge's spin was chosen at a k-point that splits degenerate levels, and in PBEsol unless another came close there, so a higher one may be the true one. Only the nearest neighbours are listed, so longer bonds may be left out.", "The remaining notes are on the crystal's structure and ground state.", "The gap in r²SCAN is typically 20 to 30% too narrow, by our tests."], "caution": "Some of these results are doubtful; see the notes after them.", "values": {"host_band_gap_eV": 4.82, "stable_charges": [4, 2, 1, -2], "further_charges_may_be_stable": true, "transition_levels": [{"charges": "+4/+2", "above_valence_band_eV": 0.23, "below_conduction_band_eV": 4.58}, {"charges": "+2/+1", "above_valence_band_eV": 0.6, "below_conduction_band_eV": 4.21}, {"charges": "+1/-2", "above_valence_band_eV": 0.88, "below_conduction_band_eV": 3.94}]}, "structure": {"cell": {"a": 5.859, "c": 14.459}, "sites": [["Ba", "2b", 0, 0, 0.25], ["Ba", "4f", "1/3", "2/3", 0.0891], ["Mg", "2a", 0, 0, 0], ["Sb", "4f", "1/3", "2/3", 0.6512], ["O", "6h", 0.5185, 0.037, 0.25], ["O", "12k", 0.1692, 0.3384, 0.5837]], "relaxed_in": "r²SCAN", "starting_structure": "a measured one from the Crystallography Open Database"}, "ground_state": {"method": "r²SCAN", "program": "our DFT code", "energy_above_hull_meV_per_atom": 0, "magnetic_order": "none"}, "notes_on_the_results": {"notes": ["As the Fermi level rises through the gap, the defect's charge goes from +4 to +2, then +1, then −2. (+4/+2) lies 0.23 eV above the valence-band top and 4.58 eV below the conduction-band bottom. It takes more than one electron at once (negative U), and there the charge +3 lies 1.84 eV higher. (+2/+1) lies 0.60 eV above the valence-band top and 4.21 eV below the conduction-band bottom. (+1/−2) lies 0.88 eV above the valence-band top and 3.94 eV below the conduction-band bottom. It takes more than one electron at once (negative U), and there the charge 0 lies 0.76 eV higher and −1 lies 0.21 eV higher.", "Counting from the valence-band top, the study from r²SCAN's energies, in the same gap, has (+4/+2) at 0.11 eV; (+2/−1) unsettled at 0.74 eV; (−1/−2) at 1.11 eV. That study's energy at a charge of −1 isn't plain r²SCAN's, whose self-interaction tends to spread a carrier. The trapped hole's energy is taken from its orbital, as calculated in the same structure without that carrier. Not all of that study's levels are settled.", "At a charge of −2, its 6 nearest O (at first 2.10 Å away) move about 0.15 Å outwards. At a charge of +1, with one unpaired electron and 92% of the atoms' spin on two O, one O atom nearby moves 1.6 Å, and then has 1 O at 1.33 Å. At a charge of +2, with two unpaired electrons and 89% of the atoms' spin on two O, one O atom nearby moves 1.0 Å towards the site, and then has 1 O at 1.25 Å, while one other O atom moves 0.8 Å towards the site. At a charge of +4, one O atom nearby moves 2.1 Å, into the empty site, and then has 2 O at 1.45 Å, while one other O atom moves 1.5 Å, and 4 atoms have between them formed 3 O–O bonds of 1.45 Å.", "At a charge of +2, HSE06 leaves a force of 2.7 eV/Å, net of any in the perfect cell, on an atom, so that state might gain up to some tenths of an eV by relaxing. With self-interaction taken out, the study in r²SCAN traps a hole 1.11 eV from the valence-band top, at a charge of −1. Methods can differ by half an eV or more on such a carrier, even on one structure.", "At a charge of 0 or above, the vacancy's holes can bond the anions around it in many ways. So further starting structures brought those anions together, or moved one towards the empty site. The most promising new structures, if any, were also relaxed in r²SCAN, and count where it finds them clearly lower. A still lower one isn't ruled out. That near the valence-band top, and at so high a charge, (+4/+2) may not lie in the gap at all, given the error of the correction for the cell's size.", "The study in r²SCAN has these doubts, which the hybrid hasn't tested. With the Fermi level at the valence-band top, Sb on Mg's site and a distant vacancy of Sb together cost 5.2 eV less, so there this vacancy may turn into such a pair.", "In the study in r²SCAN, the last hole at a charge of +4 is bound hardly more deeply, if at all, than one that traps itself in the perfect crystal, which gains 0.45 eV with its self-interaction avoided. So it may belong or pass to the host, and that charge may not be stable. HSE06 often makes so wide a gap too narrow, by a few tenths of an eV or, in the widest, by over 2 eV, so levels may lie further from one edge or both than is given, and one just inside the true gap may be missed."]}, "run_times": {"this_property": ["Our DFT code, HSE06 single point with band energies (30 atoms, 32 k-points, bands at 1 k-point): 1.9 min on 16 vCPUs (AMD EPYC).", "Our DFT code, r²SCAN single point with band energies (30 atoms, 50 k-points, bands at 4 k-points): 24 s on 4 vCPUs (AMD EPYC).", "Our DFT code, r²SCAN DFPT Γ-point phonons, permittivity and Born charges with their ground state (30 atoms, 32 k-points, further k-points of its own for the field's response): 2.5 min on 16 vCPUs (Intel Xeon).", "pydefect, finite-size charge corrections, 44 runs: 2 to 7 s each on 4 vCPUs, summing to 2.0 min.", "Its runs, timed or not, include those on the perfect crystal, and the semilocal search for the defect's structures."]}}